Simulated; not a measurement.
{"formula": "BaCu2GeS4", "space_group": "P3_121", "property": "point defect", "of": {"defect": "Al on Ge's site"}, "method": {"name": "HSE06 supercell at one k-point, with the atoms held where r²SCAN left them after a search in PBEsol, and corrected for its size", "program": "VASP 6.6.1, with our DFT code for the band gap and the permittivities, and pydefect 0.10.1 for the correction"}, "notes": ["Charges from +1 to −1 were calculated, in a supercell of 72 atoms whose images lie 10.8 Å apart. There, at one mean-value k-point, away from Γ, VASP relaxed nine defect structures with PBEsol, and then, with r²SCAN, the best at each charge that the defect held. A relaxation stops, often at its first step in the second functional, once it is predicted to gain under 4 meV more in the first or 8 meV in the second, and that gain is counted. One that runs out of steps may have up to 50 meV left. The size correction (after Kumagai and Oba) uses a static permittivity of 10.3 to 10.4 by axis.", "Only the nearest neighbours are listed, so longer bonds may be left out.", "The remaining notes are on the crystal's structure and ground state.", "A measured crystal that otherwise matches it is reported with a distortion to a lower symmetry, which the calculated one lacks.", "r²SCAN puts Cu's and Ag's filled d levels too high, so such a compound's gap is typically 0.6 to 1.1 eV too narrow, and can close."], "caution": "Some of these results are doubtful; see the notes after them.", "values": {"host_band_gap_eV": 2.39, "stable_charges": [0, -1], "transition_levels": [{"charges": "0/-1", "above_valence_band_eV": null, "below_conduction_band_eV": null}]}, "structure": {"cell": {"a": 6.229, "c": 15.446}, "sites": [["Ba", "3a", 0.4318, 0, "1/3"], ["Cu", "6c", 0.0684, 0.4218, 0.4221], ["Ge", "3b", 0.2886, 0, "5/6"], ["S", "6c", 0.0461, 0.5306, 0.0528], ["S", "6c", 0.0944, 0.7632, 0.498]], "relaxed_in": "r²SCAN", "starting_structure": "a measured one from the Crystallography Open Database"}, "ground_state": {"method": "r²SCAN", "program": "our DFT code", "energy_above_hull_meV_per_atom": 0, "magnetic_order": "none"}, "notes_on_the_results": {"notes": ["VASP then ran HSE06 on three of the defect's structures and on the perfect cell, with the atoms held. Those are the states that were stable in r²SCAN or might become so, and the hybrid hasn't tested any other charge. The valence-band top is the perfect cell's highest level, moved by r²SCAN's step from its k-point to the true top, and the gap of 2.4 eV is HSE06's by our DFT code.", "A carrier is widely spread in the hybrid. In so small a cell its exchange with itself and the size correction then make its level too deep, so that isn't settled. In our tests such acceptors came out 0.15 to 0.35 eV deeper than measured.", "As the Fermi level rises through the gap, the defect's charge goes from 0 to −1. (0/−1) isn't settled, and came out 0.21 eV above the valence-band top and 2.18 eV below the conduction-band bottom. No positive state was found to be stable in the gap (though the crossing (+1/0) lies only 0.25 eV inside the valence band).", "Counting from the valence-band top, the study from r²SCAN's energies, in the same gap, has (0/−1) shallow, about 0.098 eV from the valence-band top by a hydrogen-like model.", "At a charge of −1, it has 4 S at 2.25 Å, where Ge had 4 S at 2.24 Å. At a charge of 0, with one unpaired electron and 46% of the atoms' spin on six Cu and two S, it has 4 S at 2.26 Å, where Ge had 4 S at 2.24 Å.", "At a charge of 0 a carrier has a wide orbital, which in so small a cell gains up to 0.08 eV too much by exchange with itself, so it may be bound that much less.", "The remaining notes are on the crystal's structure and ground state.", "The crystal's relaxation began in space group P3_1 with 24 atoms in the primitive cell, and ended within 0.03 Å of the higher symmetry of space group P3_121."], "on_the_method": {"known_error": "Only two deep acceptors' levels were checked, which were 0.06 and 0.13 eV deeper than measured."}}, "run_times": {"this_property": ["Our DFT code, r²SCAN single point (24 atoms, 36 k-points): 27 s on 4 vCPUs (Intel Xeon Platinum 8259CL).", "Our DFT code, HSE06 single point with band energies (24 atoms, 36 k-points, bands at 1 k-point): 4.3 min on 16 vCPUs (AMD EPYC).", "Our DFT code, r²SCAN single point with band energies (24 atoms, 50 k-points, bands at 4 k-points): 38 s on 4 vCPUs (Intel Xeon Platinum 8488C).", "Our DFT code, r²SCAN DFPT Γ-point phonons, permittivity and Born charges with their ground state (24 atoms, 50 k-points, further k-points of its own for the field's response): 4.0 min on 16 vCPUs (AMD EPYC).", "pydefect, finite-size charge corrections, 11 runs: 2 to 3 s each on 4 vCPUs (AMD EPYC), summing to 26 s.", "Its runs, timed or not, include those on the perfect crystal, and the semilocal search for the defect's structures."]}}